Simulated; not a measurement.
{"formula": "Th2S5", "space_group": "Pbcn", "property": "dielectric response", "method": {"name": "r²SCAN perturbation theory, at 0 K", "program": "dft", "known_error": "In our tests against measurements, in r²SCAN, electronic permittivities of main-group and closed-shell compounds were typically 4% too high (65 crystals), and static ones from 20 to 40 were 16% off (20, mostly measured at room temperature)."}, "notes": ["The indices and the reflectance, at normal incidence, hold well below the gap and above the vibrations, and the polarisability is by Clausius and Mossotti's relation. A single permittivity is a mean over directions, and the single index and the reflectance follow from the mean electronic permittivity. The principal indices are listed lowest first, and the birefringence is their spread.", "Tensors have x along a and y in the plane of a and b, and a Born tensor is that of the atom at its site's listed position, with a row for each direction of the field. An element's sites are numbered in the structure's order.", "The listed frequencies are harmonic, at Γ and transverse, with each degenerate set given once. Stability away from Γ wasn't calculated.", "The values leave out spin–orbit coupling.", "The remaining notes are on the crystal's structure and ground state.", "The gap in r²SCAN is typically 20 to 30% too narrow, by our tests."], "caution": "Some of these results are doubtful; see the notes after them.", "structure": {"cell": {"a": 7.646, "b": 10.226, "c": 7.686}, "sites": [["Th", "8d", 0.2325, 0.1461, 0.0203], ["S", "4c", 0, 0.7517, 0.25], ["S", "8d", 0.0978, 0.3986, 0.1506], ["S", "8d", 0.1381, 0.1082, 0.389]], "relaxed_in": "r²SCAN", "starting_structure": "a calculated one from the Materials Project"}, "values": {"static_permittivity": 27.0, "electronic_permittivity": 10.1, "ionic_permittivity": 16.9, "refractive_index": 3.18, "principal_refractive_indices": [2.821, 3.345, 3.351], "birefringence": 0.53, "reflectance_below_the_gap": 0.272, "electronic_polarisability_Å3_per_formula_unit": 27.0, "static_permittivity_tensor": [[33.1, 0, 0], [0, 18.3, 0], [0, 0, 29.6]], "electronic_permittivity_tensor": [[11.2, 0, 0], [0, 7.96, 0], [0, 0, 11.2]], "born_charges_e": [{"site": "Th", "mean": 5.79, "tensor": [[5.74, -0.46, 0.02], [0.22, 5.9, -0.16], [0.08, 0.04, 5.73]]}, {"site": "S1", "mean": -2.82, "tensor": [[-3.37, 0, 0.11], [0, -1.67, 0], [-0.3, 0, -3.41]]}, {"site": "S2", "mean": -1.24, "tensor": [[-0.88, -0.1, -1.31], [-0.2, -1.96, 0.13], [-1.36, 0.08, -0.87]]}, {"site": "S3", "mean": -3.14, "tensor": [[-3.17, 0.28, -0.61], [0.09, -3.11, 0.18], [-0.71, 0.41, -3.15]]}], "infrared_active_frequencies_cm-1": [73, 75, 80, 90, 111, 123, 124, 130, 166, 168, 171, 180, 185, 192, 210, 212, 217, 226, 229, 234, 258, 271, 273, 293, 294, 294, 325, 335, 403], "permittivity_that_each_adds": [0.0, 0.39, 0.02, 0.7, 0.06, 0.02, 3.98, 4.01, 0.08, 0.73, 0.29, 1.55, 0.59, 0.69, 1.15, 0.39, 1.12, 0.11, 0.22, 0.29, 0.27, 0.14, 0.06, 0.01, 0.02, 0.0, 0.0, 0.0, 0.0], "other_optical_frequencies_cm-1": [48, 54, 73, 74, 76, 80, 82, 83, 90, 95, 103, 108, 113, 118, 127, 133, 137, 148, 150, 175, 177, 177, 182, 187, 187, 190, 193, 210, 220, 220, 224, 238, 239, 240, 242, 254, 257, 267, 271, 272, 277, 277, 282, 289, 299, 300, 308, 336, 340, 399, 399, 401], "highest_polar_longitudinal_frequency_cm-1": 404}, "ground_state": {"method": "r²SCAN", "program": "dft", "energy_above_hull_meV_per_atom": 0, "magnetic_order": "none"}, "notes_on_the_results": {"notes": ["The k-mesh may be coarse for the vibrations. It wasn't refined further, since a small error in their forces would change the static permittivity by under 4%.", "Of the 16.9 that the ions add to the mean permittivity, 4.01 comes from the vibration at 130 cm⁻¹ (kinetic energy 85% S and 15% Th), 3.98 from that at 124 cm⁻¹ (88% S and 12% Th) and 1.55 from that at 180 cm⁻¹ (86% S and 14% Th). The lowest vibration that adds 0.1 or more is at 75 cm⁻¹ (96% Th), and adds 0.39. The polar vibrations' mean frequency, weighted by what each adds and taken over inverse squares, is 140 cm⁻¹.", "The lowest optical vibration's kinetic energy is 89% Th and 11% S, and the highest one's 100% S.", "The structure's symmetry forbids piezoelectricity."]}, "run_times": {"this_property": ["r²SCAN DFPT Γ-point phonons, permittivity and Born charges with their ground state (28 atoms, 36 k-points, 100-point k-mesh for the density and further k-points of its own for the field's response): 7.6 min on 16 vCPUs (Intel Xeon)."]}}